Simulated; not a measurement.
{"formula": "RbBiGeS4", "space_group": "P2_1/c", "property": "relaxed structure and ground state", "method": {"name": "PBE0", "program": "dft", "in_general": "The crystal is relaxed with density functional theory in a plane-wave PAW code, using PBE0, a hybrid functional with a quarter of exact exchange, with spin. DFT starts from a learned potential's guess (PET-MAD or PET-OMat) where that lies near the starting structure, and from the starting structure too where the guess goes far. A few collinear magnetic orders are tried wherever a moment survives, and the relaxation keeps the starting symmetry unless such an order lowers it. All this is at 0 K, for perfectly ordered crystals, without zero-point energy, spin–orbit coupling, a Hubbard U or long-range dispersion forces. Here r²SCAN relaxes each crystal first and searches its magnetic orders. PBE0 then relaxes it again on a coarser k-mesh, and its energy is corrected to the usual mesh by the change that r²SCAN shows between the two. In HSE06, where we tested it, that leaves an error of about 2 meV per atom in an insulator, and up to 20 in a metal. Where both functionals give a crystal no moments and a gap of over 0.15 eV, and r²SCAN shows that the coarser mesh displaces its structure, that is corrected in the same way.", "caveats": ["Here k is in the reciprocal axes of the conventional cell. PBE0 is meant for wide gaps. In our tests, those that it put under 5 eV were 0.5 eV too wide on average, though ZnO's and AgCl's were a little too narrow.", "Spin–orbit coupling, which is left out, may narrow this gap. In our tests on 266 insulators with bismuth, pooled over methods from PBE and r²SCAN to hybrids and G₀W₀, it took 0.45 eV off the gap in the median, and up to 1.7."]}, "structure": {"cell": {"a": 6.7, "b": 7, "c": 18.227, "beta": 107.85}, "sites": [["Rb", "4e", 0.2141, 0.2412, 0.4662], ["Bi", "4e", 0.2636, 0.1697, 0.2218], ["Ge", "4e", 0.2918, 0.7331, 0.8407], ["S", "4e", 0.078, 0.7263, 0.4101], ["S", "4e", 0.0973, 0.674, 0.7189], ["S", "4e", 0.4985, 0.5133, 0.1326], ["S", "4e", 0.5041, 0.0116, 0.1474]], "relaxed_in": "PBE0", "starting_structure": "a measured one from the Crystallography Open Database", "before_relaxation": {"space_group": "P2_1/c", "cell": {"a": 6.586, "b": 6.856, "c": 17.981, "beta": 109.07}, "sites": [["Rb", "4e", 0.2097, 0.2431, 0.4646], ["Bi", "4e", 0.2653, 0.1829, 0.2193], ["Ge", "4e", 0.2988, 0.7263, 0.8437], ["S", "4e", 0.087, 0.7398, 0.4152], ["S", "4e", 0.0954, 0.6712, 0.719], ["S", "4e", 0.4796, 0.521, 0.1309], ["S", "4e", 0.4964, 0.0103, 0.1426]]}}, "values": {"volume_Å3_per_atom": 29.06, "density_g_per_cm3": 4.04, "formation_energy_eV_per_atom": -0.708, "band_gap_eV": 3.61, "least_direct_gap_eV": 3.71, "magnetic_order": "none"}, "measured": ["Measured at 153 K: a = 6.586 Å, b = 6.856 Å, c = 17.981 Å and β = 109.07° (Yao et al., Inorganic Chemistry, 2002; COD 4319064). The relaxed volume is 6.0% larger. In the measured cell, the relaxed fractional coordinates put every atom within 0.13 Å of its measured place."], "notes_on_the_results": {"notes": ["Relaxed RbBiGeS₄: space group P2_1/c, 28 atoms in the primitive cell, 29.06 Å³ per atom, 4.04 g/cm³", "Neighbours: Rb has 8 S at 3.41 to 3.78 Å. Bi has 6 S at 2.64 to 3.40 Å [1 more S at 3.53 Å]. Ge has 4 S at 2.18 to 2.24 Å [GeS₄ tetrahedron, angles 102 to 118°]. S1 has 1 Ge at 2.20 Å, 1 Bi at 2.79 Å (Ge–S–Bi 92°) and 3 Rb (1 at 3.42, 1 at 3.58 and 1 at 3.78 Å). S2 has 1 Ge at 2.24 Å, 2 Bi at 2.64 and 3.13 Å and 1 Rb at 3.43 Å. S3 has 1 Ge at 2.18 Å, 1 Bi at 2.86 Å (Ge–S–Bi 88°) and 2 Rb at 3.41 and 3.53 Å. S4 has 1 Ge at 2.22 Å, 2 Bi at 2.65 and 3.40 Å and 2 Rb at 3.71 and 3.72 Å. The shortest Bi–Ge distance is 3.53 Å.", "Formation energy: −0.708 eV per atom, from bcc Rb (space group Im-3m), rhombohedral Bi (space group R-3m), Ge (space group Fd-3m) and orthorhombic S₈ (space group Fddd).", "Magnetism: no moments.", "r²SCAN had relaxed the crystal to 28.20 Å³ per atom.", "Band gap (PBE0): 3.61 eV, indirect, from a point near k = (0.29, 0.17, −0.55) to the zone-boundary point k = (0.5, 0, 0). At their nearest, the two edges' k-points lie 0.27 Å⁻¹ apart. The least direct gap is 3.71 eV, at a point near k = (0.5, 0.09, 0). Spin–orbit coupling, which is left out, may narrow this gap. In our tests on 266 insulators with bismuth, pooled over methods from PBE and r²SCAN to hybrids and G₀W₀, it took 0.45 eV off the gap in the median, and up to 1.7. On this structure r²SCAN's gap is 2.44 eV, and its least direct gap is 2.53 eV. Here k is in the reciprocal axes of the conventional cell. PBE0 is meant for wide gaps. In our tests, those that it put under 5 eV were 0.5 eV too wide on average, though ZnO's and AgCl's were a little too narrow."]}, "run_times": {"this_calculation": ["r²SCAN single point, 3 runs (28 atoms): from 16 s to 26 s (both of those: 60 k-points) on 16 vCPUs, summing to 62 s.", "r²SCAN single point (28 atoms, 9 k-points): 10 s on 4 vCPUs (AMD EPYC).", "r²SCAN relaxation (28 atoms, 12 k-points, 9 steps): 21 s on 16 vCPUs (Intel Xeon).", "PBE0 relaxation (28 atoms, 9 k-points, 8 steps): 2.1 min on 16 vCPUs (AMD EPYC).", "r²SCAN single point with band energies, 3 runs (28 atoms, 12 k-points): from 9 s (bands at 23 k-points) to 17 s (bands at 26 k-points) on 16 vCPUs, summing to 43 s.", "PBE0 single point with band energies (28 atoms, 12 k-points, bands at 3 k-points): 32 s on 32 vCPUs (AMD EPYC).", "Together these used 85 vCPU-minutes."]}}